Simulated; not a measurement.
{"guest": "Sb", "face": "tetragonal MoSi₂(112)", "about": "Sb in place of Si, from the face inwards. That bears on whether it gathers at the face of a growing film of MoSi2, or is buried in it. The face was cut from the crystal with a = 3.22, c = 7.87 Å, with Si outermost. Its outer atoms shift off their symmetric places, in patterns that lie within 0.02 eV a cell of one another.", "method": "Plane-wave PAW DFT in VASP 6.6.1, with its usual datasets at 450 eV. rev-vdW-DF2 made the structures, from the proposals of the learned potential PET-MAD. RPBE, BEEF-vdW and r²SCAN+rVV10 are single points on those, with all lengths scaled to each one's own lattice. The face is an ideal one, in a small cell with no other defect, and energies are electronic unless they say otherwise. The slab is Mo20Si48, 10.3 Å thick with its lowest 20 atoms held, in a cell of 0.83 nm² by 24 Å. Its k-mesh is 3×2 shifted for structures and 4×4 shifted for energies, which are extrapolated from a Gaussian smearing of 0.2 eV, and have a dipole correction. The slab's runs have no spin, and each state was tested for a magnet from one start in rev-vdW-DF2. As the clean slab relaxed, an atom moved by 0.34 Å from the ideal cut. Against rev-vdW-DF2's, lengths are +0.5% in RPBE, +0.0% in BEEF-vdW, -0.5% in r²SCAN+rVV10. The guest is counted from SbH3 less 3/2 H2, in the gas, and the atom that it replaces from solid Si, which needn't be in equilibrium with this compound.", "search": "One Si atom was replaced in each of 4 of its planes. At each site, PET-MAD relaxed 32 starts up to 1.5 Å off the site, and DFT the lowest one or two that stayed within 2.4 Å of it and left the other atoms on theirs. Any structure in which whole planes of the film had slid was set aside, even if lower, since these values are for the unfaulted film. The guest may be lower between the atoms, on top of the face, or where a neighbour has filled the site, none of which is sought here, and nor is any barrier.", "known_errors": ["Our check against measurements, mostly quoted ones, had only lone atoms in pure metals, with no halogen and only two on a lattice site. It added the interstitials' zero-point energies. For the deepest H's energy against the enthalpy of solution in the bulk, in 14 cases (H), rev-vdW-DF2 was off by a mean 0.11 eV (24% of their mean size), and by 21% in the changes between them, which met our mark. The first figure is 42% in RPBE, 52% in BEEF-vdW and 23% in r²SCAN+rVV10. For the face's state against the deepest, beside the enthalpy of segregation, in 15 cases (C, S, Si and H), rev-vdW-DF2 was off by a mean 0.29 eV (23% of their mean size), and by 56% in the changes between them, which missed our mark. The first figure is 25% in RPBE, 25% in BEEF-vdW and 30% in r²SCAN+rVV10. Those on a lattice site were off by 0.70 eV (50%) and 0.75 eV (79%), against measurements that we had marked beforehand as weak.", "In random samples, the differences between a case's states and tops moved by a mean 0.01 eV (1% of their mean size) and at most 0.10 eV, in 174 cases, with two more k-points each way in rev-vdW-DF2. Lone atoms' formation energies then moved by a mean 0.01 eV (1% of their mean size) and at most 0.14 eV, in 171 cases. The Bader charges' grid wasn't tested.", "Our DFT code, a second code with its own datasets, differed on the energies between states and tops by a mean 0.02 eV (1% of their mean size) and at most 0.14 eV, in 122 cases, and in r²SCAN+rVV10 by a mean 0.02 eV (1% of their mean size) and at most 0.15 eV, in 122 cases. It didn't repeat the formation energies.", "On lattice sites, a larger slab moved those differences in rev-vdW-DF2 by a mean 0.11 eV (13% of their mean size) and at most 0.53 eV, in 18 cases, and the formation energies by a mean 0.09 eV (5% of their mean size) and at most 0.59 eV, in 20 cases.", "Between the atoms, a larger slab moved those differences in rev-vdW-DF2 by a mean 0.08 eV (4% of their mean size) and at most 0.37 eV, in 9 cases, and the formation energies by a mean 0.05 eV (4% of their mean size) and at most 0.20 eV, in 9 cases.", "With three times the starts, on the same potential, 1 of 119 states and 1 of 15 tops were new or over 0.05 eV lower."], "sites": [{"site_under_the_outermost_atoms_Å": 0.0, "the_guest_lies": "in the site", "formation_energy_eV": {"rev-vdW-DF2": -2.19, "RPBE": -1.71, "BEEF-vdW": -2.09, "r²SCAN+rVV10": -2.16, "range": "0.48 eV, 24% of their mean size", "signs": "agree"}, "energy_over_that_at_4.4_Å_eV": {"rev-vdW-DF2": -2.47, "RPBE": -2.54, "BEEF-vdW": -2.6, "r²SCAN+rVV10": -2.63, "range": "0.16 eV, 6% of their mean size", "signs": "agree"}, "in_rev-vdW-DF2": {"move_off_the_site_Å": 0.63, "height_over_the_clean_face's_outermost_atoms_Å": 0.62, "nearest_neighbours_Å": {"Si": [2.77, 2.85, 3.02, 3.28, 3.37], "Mo": [2.85, 2.96]}, "bader_charge_e": 0.09, "largest_move_of_a_film_atom_Å": 0.11, "it_and_its_neighbours_Å": "Sb 0.00 0.00 0.62; Si -2.21 1.25 -0.48; Si 2.31 1.25 -0.48; Mo 0.07 -2.22 -1.17; Mo 0.07 2.37 -1.16; Si 0.06 0.09 -2.40; Si -2.19 -1.05 -1.59; Si 2.32 -1.05 -1.59"}}, {"site_under_the_outermost_atoms_Å": 0.5, "the_guest_lies": "in the site", "formation_energy_eV": {"rev-vdW-DF2": -1.54, "RPBE": -1.02, "BEEF-vdW": -1.4, "r²SCAN+rVV10": -1.45, "range": "0.52 eV, 38% of their mean size", "signs": "agree"}, "energy_over_that_at_4.4_Å_eV": {"rev-vdW-DF2": -1.82, "RPBE": -1.85, "BEEF-vdW": -1.92, "r²SCAN+rVV10": -1.92, "range": "0.10 eV, 5% of their mean size", "signs": "agree"}, "in_rev-vdW-DF2": {"move_off_the_site_Å": 0.48, "height_over_the_clean_face's_outermost_atoms_Å": 0.01, "nearest_neighbours_Å": {"Si": [2.81, 2.83, 2.92, 2.92], "Mo": [2.83, 2.83, 2.99]}, "bader_charge_e": -0.07, "largest_move_of_a_film_atom_Å": 0.56, "it_and_its_neighbours_Å": "Sb 0.00 0.00 0.01; Si 0.00 -2.29 -1.61; Si -0.01 2.31 -1.61; Mo -2.31 1.14 -1.16; Mo 2.32 1.13 -1.15; Si -2.62 -1.28 0.00; Si 2.63 -1.29 0.01; Mo 0.00 0.02 -2.98"}}, {"site_under_the_outermost_atoms_Å": 2.5, "the_guest_lies": "in the site", "formation_energy_eV": {"rev-vdW-DF2": 0.55, "RPBE": 1.11, "BEEF-vdW": 0.79, "r²SCAN+rVV10": 0.81, "range": "0.56 eV, 69% of their mean size", "signs": "agree"}, "energy_over_that_at_4.4_Å_eV": {"rev-vdW-DF2": 0.27, "RPBE": 0.28, "BEEF-vdW": 0.28, "r²SCAN+rVV10": 0.33, "range": "0.06 eV, 21% of their mean size", "signs": "agree"}, "in_rev-vdW-DF2": {"move_off_the_site_Å": 0.12, "height_over_the_clean_face's_outermost_atoms_Å": -2.36, "nearest_neighbours_Å": {"Mo": [2.66, 2.66, 2.7, 2.71, 2.71], "Si": [2.7, 2.74, 2.74, 2.75, 2.77, 3.16, 3.2, 3.2, 3.22]}, "bader_charge_e": 0.04, "largest_move_of_a_film_atom_Å": 0.6, "it_and_its_neighbours_Å": "Sb 0.00 0.00 -2.36; Mo 0.01 -2.33 -1.08; Mo 0.01 2.34 -1.10; Si 0.01 -2.32 -3.74; Mo -2.30 1.22 -3.08; Mo 2.31 1.21 -3.08; Mo 0.01 0.06 -5.07; Si -2.32 -1.13 -1.43; Si 0.01 2.38 -3.73; Si 2.34 -1.13 -1.46; Si 0.23 -0.07 0.40; Si -2.22 1.18 -0.44; Si 2.28 1.18 -0.46; Si -2.28 -1.07 -4.35; Si 2.29 -1.07 -4.35"}}, {"site_under_the_outermost_atoms_Å": 4.4, "the_guest_lies": "in the site", "formation_energy_eV": {"rev-vdW-DF2": 0.28, "RPBE": 0.83, "BEEF-vdW": 0.51, "r²SCAN+rVV10": 0.48, "range": "0.55 eV, 105% of their mean size", "signs": "agree"}, "in_rev-vdW-DF2": {"move_off_the_site_Å": 0.09, "height_over_the_clean_face's_outermost_atoms_Å": -4.27, "nearest_neighbours_Å": {"Mo": [2.66, 2.66, 2.7, 2.7, 2.74], "Si": [2.72, 2.72, 2.75, 2.76, 2.95, 3.15, 3.15]}, "bader_charge_e": 0.03, "largest_move_of_a_film_atom_Å": 0.26, "it_and_its_neighbours_Å": "Sb 0.00 0.00 -4.27; Mo 0.00 2.35 -3.03; Mo 0.00 -2.34 -3.01; Mo 2.31 1.18 -5.03; Mo -2.31 1.18 -5.03; Si -2.37 -1.17 -3.65; Si 2.37 -1.17 -3.65; Mo 0.00 0.03 -7.01; Si 0.00 2.35 -5.70; Si 0.00 -2.34 -5.73; Si -0.01 0.04 -1.32; Si -2.28 1.14 -2.42; Si 2.28 1.14 -2.42"}}], "run_times": ["rev-vdW-DF2 single points on a crystal at several volumes in VASP, 2 runs (2 to 3 atoms): 395 to 444 s each on 16 vCPUs (AMD EPYC).", "RPBE single points on a crystal at several volumes in VASP, 2 runs (2 to 3 atoms): 23 to 72 s each on 16 vCPUs (AMD EPYC).", "BEEF-vdW single points on a crystal at several volumes in VASP, 2 runs (2 to 3 atoms): 395 to 454 s each on 16 vCPUs (AMD EPYC).", "r²SCAN+rVV10 single points on a crystal at several volumes in VASP, 2 runs (2 to 3 atoms): 367 to 568 s each on 16 vCPUs (AMD EPYC).", "a search with the learned potential PET-MAD, 5 runs (68 atoms): 50 to 95 s each on 16 vCPUs (AMD EPYC, Intel Xeon).", "rev-vdW-DF2 relaxation of a slab in VASP, with the learned potential PET-MAD choosing the steps, 11 runs (68 atoms): 464 to 1,085 s each on 16 vCPUs (AMD EPYC, Intel Xeon).", "rev-vdW-DF2 single point on a slab in VASP, with Bader's charges by critic2, 6 runs (68 atoms): 412 to 852 s each on 16 vCPUs (AMD EPYC, Intel Xeon).", "RPBE, BEEF-vdW and r²SCAN+rVV10 single points on a slab in VASP, 5 runs (68 atoms): 2,337 to 3,743 s each on 16 vCPUs (AMD EPYC, Intel Xeon).", "rev-vdW-DF2 test for spin in VASP, 5 runs (68 atoms): 842 to 1,176 s each on 16 vCPUs (AMD EPYC, Intel Xeon).", "rev-vdW-DF2 relaxation of a molecule, and its single points in four functionals, in VASP, 2 runs (2 to 4 atoms): 132 to 213 s each on 16 vCPUs (AMD EPYC)."]}